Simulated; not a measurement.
{"formula": "BiAlO3", "space_group": "P4mm", "property": "second-order optical susceptibility", "method": {"name": "r²SCAN perturbation theory to third order, for the electrons at low frequency with the ions held", "program": "The DFT code, with our own scripts for the figures over directions", "known_error": "In our tests on 17 crystals with gaps over 1.5 eV in r²SCAN, a main entry was typically 15% from the one measured with infrared light and at worst 3 times it, in NaNO₂, and small entries were far rougher."}, "notes": ["The response has local fields but no excitons, and keeps r²SCAN's own gap, which is about 2.7 eV on its k-mesh, though a mesh can miss the band edges.", "d is half of χ⁽²⁾, in Voigt's notation with x, y and z along a, b and c. Symmetry, and Kleinman's at low frequency, gives the entries that aren't listed, and all change sign in the inverted crystal.", "A powder's d is Kurtz and Perry's root mean square over orientations, which ignores phase matching. The largest d is a size, without its sign.", "Miller's ratio is the powder's d over the cube of the mean linear susceptibility.", "Where a cation has a lone pair, as Pb, Bi and Sn can, r²SCAN can greatly overstate the polar distortion, as it did in PbTiO₃ and Sn₂P₂S₆.", "The tests that give the known error had no compound of Bi.", "The values leave out spin–orbit coupling.", "The remaining notes are on the crystal's structure and ground state.", "With spin–orbit coupling a gap in r²SCAN is usually too narrow, so it needn't be nearer the real one than the gap without."], "caution": "Some of these results are doubtful; see the notes after them.", "structure": {"cell": {"a": 3.624, "c": 4.497}, "sites": [["Bi", "1a", 0, 0, 0], ["Al", "1b", 0.5, 0.5, 0.4384], ["O", "1b", 0.5, 0.5, 0.8315], ["O", "2c", 0.5, 0, 0.3231]], "relaxed_in": "r²SCAN", "starting_structure": "a calculated one from the Open Quantum Materials Database"}, "values": {"powder_d_pm_per_V": 4.48, "largest_d_with_pump_and_harmonic_polarised_alike_pm_per_V": 5.65, "light_polarised_for_that_d": "at θ = 30° from z, at any φ", "d_pm_per_V": {"d33": -5.43, "d31": -3.28}, "refractive_indices_for_light_polarised": {"across c": 2.386, "along c": 2.074}, "miller_ratio_pm_per_V": 0.059}, "ground_state": {"method": "r²SCAN", "program": "dft", "energy_above_hull_meV_per_atom": 54, "magnetic_order": "none"}, "notes_on_the_results": {"notes": ["A polar vibration, at 26i cm⁻¹, is too near zero to tell whether the crystal would distort.", "The remaining notes are on the crystal's structure and ground state.", "Another structure of this formula, one built by analogy with a form of BiGaO₃, in space group Pcca, lies 8 meV per atom below the crystal.", "Without spin–orbit coupling, a wide gap in r²SCAN of an oxide of Bi is typically within about 10% of the measured edge of absorption."]}, "run_times": {"this_property": ["r²SCAN DFPT Raman tensors and χ⁽²⁾ with their ground state (5 atoms, 245 k-points, 448-point k-mesh for the density and further k-points of its own for the field's response): 39 s on 16 vCPUs (Intel Xeon)."]}}